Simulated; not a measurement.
{"formula": "Au3TaTe4", "space_group": "P-43m", "property": "infrared spectrum", "method": {"name": "r²SCAN+rVV10, from the harmonic vibrations at Γ and the Born charges, with the response to a field in r²SCAN", "program": "dft", "known_error": "In our tests of r²SCAN on 200 measured infrared and Raman lines of 41 crystals, half of the frequencies were within 1.6% and nine in ten within 7%, soft ones worst, but no intensity was compared with a measurement."}, "notes": ["By symmetry, the optical modes are A1 + E, seen in Raman spectra alone; 4T2, seen in both Raman and infrared spectra; and 2T1, seen in neither.", "Only a few kinds of bond are examined in naming a mode's motion, so it may also stretch others.", "The lines are at their harmonic, transverse frequencies. Stability away from Γ wasn't calculated. Intensities are areas, averaged over directions and for a mole of the formula as it's written. A relative one has the largest as 100, and is null where symmetry forbids the line. Only the main shares of the kinetic energy are given.", "The values leave out spin–orbit coupling.", "The remaining notes are on the crystal's structure and ground state.", "The gap in r²SCAN+rVV10 is typically 20 to 30% too narrow, by our tests."], "values": {"infrared_active_lines": 4, "strongest_line_cm-1": 190, "its_intensity_km_per_mol": 76.8, "total_intensity_km_per_mol": 122, "highest_polar_longitudinal_frequency_cm-1": 191, "lines": [{"frequency_cm-1": 33, "symmetry": "T1", "relative_intensity": null, "raman_active": false, "kinetic_energy": "Au 74%, Te 26%"}, {"frequency_cm-1": 57, "symmetry": "T2", "relative_intensity": 41, "raman_active": true, "kinetic_energy": "Au 61%, Te 32%"}, {"frequency_cm-1": 93, "symmetry": "T2", "relative_intensity": 18, "raman_active": true, "kinetic_energy": "Au 59%, Ta 32%"}, {"frequency_cm-1": 145, "symmetry": "T2", "relative_intensity": 0, "raman_active": true, "kinetic_energy": "Te 71%, Au 29%", "motion": "stretches Au–Te"}, {"frequency_cm-1": 147, "symmetry": "T1", "relative_intensity": null, "raman_active": false, "kinetic_energy": "Te 74%, Au 26%", "motion": "stretches Au–Te"}, {"frequency_cm-1": 148, "symmetry": "E", "relative_intensity": null, "raman_active": true, "kinetic_energy": "Te 100%", "motion": "stretches Au–Te"}, {"frequency_cm-1": 160, "symmetry": "A1", "relative_intensity": null, "raman_active": true, "kinetic_energy": "Te 100%", "motion": "stretches Ta–Te"}, {"frequency_cm-1": 190, "symmetry": "T2", "relative_intensity": 100, "raman_active": true, "kinetic_energy": "Te 49%, Ta 45%", "motion": "stretches Ta–Te"}]}, "structure": {"cell": {"a": 6.212}, "sites": [["Au", "3c", 0, 0.5, 0.5], ["Ta", "1b", 0.5, 0.5, 0.5], ["Te", "4e", 0.2468, 0.2468, 0.2468]], "relaxed_in": "r²SCAN+rVV10", "starting_structure": "a calculated one from the Alexandria database"}, "ground_state": {"method": "r²SCAN+rVV10", "program": "dft", "energy_above_hull_meV_per_atom": 8, "magnetic_order": "none"}, "notes_on_the_results": {"notes": ["The Born charges, as means over directions and each element's atoms, are 0.53 for Au, 0.55 for Ta and −0.54 for Te. A line's dipole needn't follow from the mean Born charges, since their principal values run from −1.84 to 0.12 for Te. A flat surface's strongest phonon polariton, at which the permittivity is −1, lies at 191 cm⁻¹."]}, "run_times": {"this_property": ["r²SCAN+rVV10 finite-difference Γ-point phonons with their ground state (8 atoms, 54 k-points): 20 s on 16 vCPUs (AMD EPYC).", "r²SCAN DFPT permittivity and Born charges with their ground state (8 atoms, 54 k-points, further k-points of its own for the field's response): 54 s on 4 vCPUs (AMD EPYC).", "Together these used 8.9 vCPU-minutes."]}}